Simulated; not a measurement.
{"defect": "a vacancy of O", "passivant": "F", "place": "0.1 Å into the amorphous SiO₂ from interface 2, amorphous InGaZnO₄ over amorphous SiO₂", "stack": "amorphous SiO₂ on amorphous InGaZnO₄", "series": ["the passivants of one O vacancy (at O180, a vacancy of O) in a stack of amorphous SiO₂ on amorphous InGaZnO₄, by the passivant", "F at the O vacancy of amorphous SiO₂ in a stack of amorphous SiO₂ on amorphous InGaZnO₄, by its depth at interface 2, amorphous InGaZnO₄ over amorphous SiO₂"], "model": "The clean cell has 245 atoms and is 11.0 × 11.0 Å in the plane. It repeats 14 Å of amorphous InGaZnO₄ and 12 Å of amorphous SiO₂, with no vacuum. The periodic stack has 14 Å of amorphous InGaZnO₄ and 12 Å of amorphous SiO₂, with two abrupt interfaces and no hydrogen. Both glasses were melted and quenched together, with walls to keep their cations from mixing, on the learned potential NEP89, and then annealed on the learned potential PET-MAD, while a restraint kept the layers from polarising along the normal. This one was chosen from 8 that r²SCAN relaxed, by their energies, gaps, built-in fields and odd coordinations. r²SCAN aged it by keeping whichever of 644 local disturbances lowered it, and relaxed its atoms and its period at a fixed area. The disorder of so small a cell leaves a built-in field of about 0.6 V/nm in the amorphous SiO₂, in r²SCAN. It is one model of many possible local structures.", "method": "Plane-wave PAW DFT in our DFT code, with waves that fade out about a cutoff of 510 eV and end at 561, the one k-point (¼, ¼, ¼) and 0.01 eV of Gaussian smearing. The meta-GGA r²SCAN and the screened hybrid HSE06 each relaxed all the atoms, at a fixed lattice. The learned potential PET-MAD, which knows no charge, relaxed 50 starts of the bare defect and 44 with the passivant, and proposed their forms. Rough neutral single points, and then the relaxed states' orbitals, suggested which charges could be stable with the Fermi level between about -1.2 and 4.2 eV on HSE06's scale below. No charge past ±4 was tried, nor past ±2 in a cell that differs from the clean one only by an O atom or an added H. r²SCAN relaxed the likeliest forms, and any that were built by rule, with the charge +2, +1, 0 or −1 when bare and +1, 0 or −1 with the passivant. In each charge that the bare defect or the passivated one held, it also relaxed any new form among the lowest two that another learned potential found from those forms and 32 or more distortions. For the bare and the passivated defect that search had two rounds, whose starts and forms are counted together, repeats included. The second had more and other distortions, and handed up to twice as many forms to r²SCAN. In the end, in the model of the images, one Gaussian and its dipole were replaced, unless that gave a lower energy, by three Gaussian charges of either sign, at the defect's centre and 4 Å above and below it, which add up to its own and are fitted to the far atoms' potential. The forms were then ranked again. HSE06 relaxed the lowest of them, and further starts. Each charge's lowest state was then solved again with a free spin and a search for lower electronic states. A charge counts only if it stays at the defect, and its periodic images are removed by this study's own solution of Komsa and Pasquarello's model for layered dielectrics. The single points are only of the charges that HSE06 holds. So small a cell can't show a shallow level. A layer's band edges are calculated apart, in the same functional on a k-mesh, and lined up by the potential at its inner atoms. They are the bulk material's, and lack a thin layer's confinement, though a monolayer's are those of the lone sheet. A crystal's have r²SCAN's shift from spin–orbit coupling, which nothing else has, and a glass's lie in the tails of its bands. No energy has vibrations or temperature.", "known_errors": "Against 10 measured activation energies of H₂'s reaction with dangling bonds and of the H's loss, with zero-point terms, HSE06 was 0.35 eV off on average (16% of their size). That missed our marks, but beat predicting no change between like cases. The others' mean misses were: HISS 0.36 eV (17%), r²SCAN 0.39 eV (18%). At the Si and Ge of a channel, its barriers counted from H₂ in the gas were on average 0.33 eV too low (21%), and its energies to free an H atom 0.48 eV too high (18%). Some of the measured barriers count from H₂ dissolved in the oxide, which could move that first error by 0.1 eV (6%) either way. Those are all in Si, SiGe, SiC or SiO₂, and no other material's, passivant's or step's energy was checked. r²SCAN's anharmonic X–H stretches were on average 2.6% from 12 measured ones, some of them on free surfaces. That failed our check, as it did no better between like cases than predicting no change. Against 10 measured levels of dangling bonds at Si and SiC under SiO₂, HSE06 was 0.58 eV off on average (28% of the gap). That failed our check, as it did no better between like cases than predicting no change. On Si its +1/0 levels were on average 0.31 eV too low (28%), and its 0/−1 levels 0.13 eV too high (12%). On SiC those of a C adatom over a second-layer C, which may not be the measured centre, were 2.01 eV too high (62%). Against 46 measured levels of main-group defects in bulk crystals, placed in the middle of such stacks' channels, HSE06 gave a value for 43, and was 0.13 eV off on average (7% of the gap). That missed our marks, but beat predicting no change between like cases. Against 24 measured levels of transition metals placed likewise, HSE06 was 0.18 eV off on average (13% of the gap). That passed our check. Against 9 measured levels in insulators, which are less surely assigned, HSE06 gave a value for 7, and was 0.54 eV off on average (8% of the insulator's calculated gap), mostly too low. That missed our marks, but beat predicting no change between like cases. Against 36 measured valence offsets at insulators, HSE06 was 0.73 eV off on average (36% of their size), mostly too low. That missed our marks, but beat predicting no change between like cases. HSE06's isotropic hyperfine couplings were a median of 22% from 9 measured ones. That missed our marks, but beat predicting no change between like cases. This stack's HSE06 barrier for holes from amorphous InGaZnO₄ into amorphous SiO₂, as a mean over its interfaces, is 0.81 eV (51%) under one laboratory's measurement. A 4×4 k-mesh moved r²SCAN's formation energies of seven defects by up to 0.03 eV (about 1%) in a stack on Si that is 12 Å wide, and a Si vacancy's by 0.18 eV (about 5%) in one of 11 Å. The search for forms had one round unless the method says two, and it can miss a lower one, above all in a glass. After one round, a harder search put some charge over 0.1 eV lower in r²SCAN in 18 of 70 random defects, by 0.55 eV on average (19% of those formation energies) and up to 1.3. After two, a third round did so in 8 of 50 others, by 0.47 eV on average (23% of those formation energies) and up to 1.0. A state with fewer than two unpaired electrons had our DFT code's light search for lower electronic states, and its standard one lowered none of 180 such states. In 139 defects, VASP's r²SCAN levels on the same structures differed by 0.02 eV on average (0.8% of the first layer's HSE06 gap). In 73 cases drawn at random, a wider search from another seed found a passivated form over 0.1 eV lower in r²SCAN for 21, by up to 3.44 eV (74% of its binding energy). In 69 cases, VASP's r²SCAN binding energy on the same structures differed by 0.03 eV on average (0.5%).", "notes": ["The lone interstitial: In HSE06's charge −1 it brings the new bonds In21–O82 and Si166–F246. Charge +1 is lower in part of the gap, with holes in a new bond between two of the stack's anions beside the F.", "Bare: In r²SCAN charge +2 lies 1.98 eV lower, by its relaxation alone, once the defect has moved to a site nearby, which isn't counted here.", "Bare: In charge +1 the atoms ended in different forms in HSE06 and r²SCAN, so part of their difference is one of structure.", "Bare: The defect may have further levels in its own layer's wider gap, since a charge whose orbital lies in the bands of amorphous InGaZnO₄ can't be kept on it here.", "With the passivant: A level within about 1 eV of an edge of amorphous InGaZnO₄ may be that of a carrier which the glass traps by itself, beside the defect.", "With the passivant: At a level outside the gap of amorphous InGaZnO₄, one of the two charges would in time give its carrier to those bands. It stays at the defect here, since this thin cell's gap is wider or its own atoms hold it."], "conventions": "Edges, levels and orbitals count from each functional's own valence edge of amorphous InGaZnO₄, where that layer comes nearest to the bare defect, though a lone interstitial inside that layer counts from the edge at its own place. A built-in field makes that edge vary with depth, which moves any energy that changes the charge. A binding energy is what it takes to remove the passivant, and a reaction energy is negative where passivation gives energy off. An energy at an edge or at mid-gap has the Fermi level there in amorphous InGaZnO₄, and each defect in its lowest held charge. Atoms keep their numbers in the clean stack, added ones follow those, and z runs across the layers. Each near atom is at its periodic image nearest the defect, so a bond may cross the cell's edge. An IAO charge is an atom's charge in our DFT code's intrinsic atomic orbitals.", "band_edges_eV": {"HSE06": {"amorphous InGaZnO₄": {"valence": 0.0, "conduction": 2.62}, "amorphous SiO₂": {"valence": -1.15, "conduction": 6.32}}, "HISS": {"amorphous InGaZnO₄": {"valence": 0.0, "conduction": 3.55}, "amorphous SiO₂": {"valence": -1.31, "conduction": 7.23}}, "TASK": {"amorphous InGaZnO₄": {"valence": 0.0, "conduction": 2.47}, "amorphous SiO₂": {"valence": -1.37, "conduction": 7.13}}, "r²SCAN": {"amorphous InGaZnO₄": {"valence": 0.0, "conduction": 1.51}, "amorphous SiO₂": {"valence": -1.16, "conduction": 5.21}}}, "binding_energy_eV": {"against a free F atom": {"with both in charge +1": {"HSE06": 6.89, "HISS": 7.1, "r²SCAN": 6.98}, "with both in charge 0": {"HSE06": 4.81, "HISS": 4.99, "r²SCAN": 5.09}, "at the valence edge": {"HSE06": 4.48, "HISS": 4.04, "r²SCAN": 5.63}, "at mid-gap": {"HSE06": 5.8, "HISS": 5.82, "r²SCAN": 6.38}, "at the conduction edge": {"HSE06": 5.53, "HISS": 5.72, "r²SCAN": 5.9}}, "against interstitial F, as found at one place 3.8 Å into the amorphous SiO₂": {"at the valence edge, with that as the fluoride ion": {"HSE06": 4.35, "r²SCAN": 4.28}, "at mid-gap, with that as the fluoride ion": {"HSE06": 4.35, "r²SCAN": 4.28}, "at the conduction edge, with that as the fluoride ion": {"HSE06": 2.77, "r²SCAN": 3.04}, "at the valence edge, with that in its lowest charge, which in HSE06 is +1": {"HSE06": 2.85, "r²SCAN": 4.28}}}, "reaction_energy_at_mid-gap_eV": {"exchanging atoms with F₂ molecules": {"HSE06": -5.02, "HISS": -5.17, "r²SCAN": -5.53}, "from HF, giving off 1/2 H₂": {"HSE06": -2.11, "HISS": -2.13, "r²SCAN": -2.71}}, "effect on the gap of amorphous InGaZnO₄": {"bare, it has a deep level in the gap; with the passivant, it has the charge +1 across the gap, as a fixed charge or an ionised donor": ["HSE06", "r²SCAN"], "bare, it has a deep level in the gap; with the passivant, it has a deep level in the gap": ["HISS", "TASK"]}, "lowest_held_charges_as_the_Fermi_level_rises_through_that_gap": {"bare": {"HSE06": ["+2", "0"], "HISS": ["+2", "0"], "TASK": ["+2", "0"], "r²SCAN": ["+2", "0"]}, "passivated": {"HSE06": ["+1"], "HISS": ["+1", "−1"], "TASK": ["+1", "−1"], "r²SCAN": ["+1"]}}, "charge_transition_levels_eV": {"bare": {"+2/+1, which are never the lowest together in HSE06": {"HSE06": 2.4, "HISS": 3.05, "TASK": 1.65, "r²SCAN": 1.35}, "+2/0": {"HSE06": 1.83, "HISS": 2.51, "TASK": 0.9, "r²SCAN": 0.89}, "+1/0, which are never the lowest together in HSE06": {"HSE06": 1.26, "HISS": 1.97, "TASK": 0.15, "r²SCAN": 0.43}}, "passivated": {"+1/0, which are never the lowest together in HSE06": {"HSE06": 3.34, "HISS": 4.08, "TASK": 2.56, "r²SCAN": 2.31}, "+1/−1": {"HSE06": 2.84, "HISS": 3.45, "TASK": 2.03, "r²SCAN": 1.92}, "0/−1, which are never the lowest together in HSE06": {"HSE06": 2.34, "HISS": 2.82, "TASK": 1.5, "r²SCAN": 1.53}}}, "agreement_of_the_functionals": {"spread_of_the_binding_energy_at_mid-gap": "0.58 eV, or 10% of HSE06's binding energy", "all_give_the_reaction_with_the_elements_one_sign": true}, "bare_at_mid-gap_in_HSE06": [{"charge": "+2", "net_spin_moment_mu_B": 0, "atoms": [{"atom": "Si170", "bonds_angstrom": {"O124": 1.564, "O198": 1.566, "O94": 1.575}, "bond_angles_degrees": [114.0, 118.5, 126.9], "iao_charge": 1.84, "iao_charge_in_the_clean_stack": 1.78}, {"atom": "In39", "bonds_angstrom": {"O92": 2.086, "O228": 2.134, "O90": 2.153, "O88": 2.165, "O117": 2.216}, "iao_charge": 1.27, "iao_charge_in_the_clean_stack": 1.26}, {"atom": "In34", "bonds_angstrom": {"O210": 1.986, "O92": 2.077, "O199": 2.124, "O185": 2.141, "O103": 2.476}, "iao_charge": 1.32, "iao_charge_in_the_clean_stack": 1.3}, {"atom": "Ga7", "bonds_angstrom": {"O214": 1.824, "O208": 1.831, "O189": 1.875, "O69": 1.91}, "bond_angles_degrees": [96.8, 101.2, 105.9, 106.0, 116.6, 127.8], "iao_charge": 1.1, "iao_charge_in_the_clean_stack": 1.09}, {"atom": "O68", "bonds_angstrom": {"Zn60": 1.915, "In40": 1.975, "In38": 2.058}, "bond_angles_degrees": [105.9, 106.2, 124.1], "iao_charge": -0.94, "iao_charge_in_the_clean_stack": -0.93}, {"atom": "In27", "bonds_angstrom": {"O231": 2.065, "O192": 2.166, "O89": 2.181, "O221": 2.212, "O232": 2.213, "O121": 2.25}, "iao_charge": 1.17, "iao_charge_in_the_clean_stack": 1.17}, {"atom": "O225", "bonds_angstrom": {"Zn47": 1.957, "Zn45": 1.993, "In35": 2.112}, "bond_angles_degrees": [98.1, 127.8, 129.0], "iao_charge": -1.23, "iao_charge_in_the_clean_stack": -1.12}, {"atom": "In40", "bonds_angstrom": {"O68": 1.975, "O89": 2.032, "O69": 2.114, "O227": 2.17}, "bond_angles_degrees": [84.8, 95.1, 105.4, 105.6, 108.3, 141.7], "iao_charge": 1.16, "iao_charge_in_the_clean_stack": 1.14}], "distances_across_the_defect_angstrom": {"In39–In34": 3.78, "Si170–In34": 4.37, "Si170–In39": 4.81}, "new_bonds_angstrom": {"In39–O88": 2.16}, "broken_bonds_angstrom": {"Ga7–O68": 2.95, "In27–O225": 3.34, "In40–O88": 2.85, "Zn51–O201": 2.95, "Zn59–O90": 2.57, "Zn60–O62": 2.87}, "largest_move_of_a_host_atom_angstrom": {"within 5 Å": 0.75, "beyond": 0.67}, "included_correction_for_periodic_images_eV": 0.4}], "passivated_in_HSE06": [{"charge": "+1", "net_spin_moment_mu_B": 0, "atoms": [{"atom": "F246", "bonds_angstrom": {"Si170": 1.637}, "iao_charge": -0.54}, {"atom": "Ga7", "bonds_angstrom": {"O214": 1.825, "O208": 1.839, "O189": 1.865, "O69": 1.908}, "bond_angles_degrees": [98.4, 102.0, 104.7, 105.1, 114.5, 129.4], "iao_charge": 1.1, "iao_charge_in_the_clean_stack": 1.09}, {"atom": "O68", "bonds_angstrom": {"Zn60": 1.935, "In40": 1.981, "In38": 2.071}, "bond_angles_degrees": [105.3, 105.5, 123.0], "iao_charge": -0.95, "iao_charge_in_the_clean_stack": -0.93}, {"atom": "In40", "bonds_angstrom": {"O68": 1.981, "O89": 2.039, "O69": 2.141, "O227": 2.171}, "bond_angles_degrees": [85.2, 93.2, 102.5, 104.4, 111.2, 142.0], "iao_charge": 1.15, "iao_charge_in_the_clean_stack": 1.14}, {"atom": "O88", "bonds_angstrom": {"Ga3": 1.883, "Zn60": 2.039, "In39": 2.206}, "bond_angles_degrees": [86.6, 112.6, 114.3], "iao_charge": -0.96, "iao_charge_in_the_clean_stack": -0.95}, {"atom": "Zn60", "bonds_angstrom": {"O106": 1.908, "O68": 1.935, "O88": 2.039, "O98": 2.083}, "bond_angles_degrees": [81.7, 94.6, 106.0, 110.5, 113.4, 144.9], "iao_charge": 1.5, "iao_charge_in_the_clean_stack": 1.5}, {"atom": "O62", "bonds_angstrom": {"Ga16": 1.804, "Zn54": 1.955, "Zn45": 1.973}, "bond_angles_degrees": [101.0, 110.2, 134.2], "iao_charge": -1.11, "iao_charge_in_the_clean_stack": -1.12}], "new_bonds_angstrom": {"In39–O88": 2.21, "Si170–F246": 1.64}, "broken_bonds_angstrom": {"Ga7–O68": 2.94, "In40–O88": 2.72, "Zn60–O62": 2.95}, "largest_move_of_a_host_atom_angstrom": {"within 5 Å": 0.69, "beyond": 0.58}, "included_correction_for_periodic_images_eV": 0.09, "near_atoms_angstrom": {"F246": [0.34, -0.2, -0.29], "Si170": [-1.05, 0.09, -1.1], "O198": [-2.28, -0.03, -0.04], "O94": [-0.78, 1.55, -1.75], "O124": [-1.15, -1.17, -2.09], "O201": [-1.08, 0.85, 2.34], "Zn51": [0.8, 1.79, 2.18], "O92": [2.99, -0.11, 0.44], "In39": [2.19, -2.0, 0.79], "O103": [1.3, 2.7, -0.7], "O117": [0.47, -2.24, 2.12], "Si153": [-0.32, 2.96, -1.01], "O213": [-1.2, 2.97, 0.33], "Zn57": [-0.14, -0.65, 3.2], "In34": [2.85, 0.97, -1.33], "Ga6": [-2.84, 1.08, 1.48], "Zn42": [-3.24, -1.83, 0.05], "O106": [1.36, 0.57, 3.68], "O88": [3.07, -2.11, 2.81], "Zn60": [3.05, -0.32, 3.78], "Ga3": [1.64, -3.25, 3.25], "O98": [4.43, 0.99, 2.93], "Zn45": [1.45, 1.62, 5.48], "In38": [-4.92, 0.5, 4.27], "O227": [-4.37, -3.11, 3.99], "O189": [-3.63, -0.6, 5.6], "O68": [4.56, -0.74, 4.91], "O62": [2.53, 0.39, 6.59], "In40": [4.7, -2.71, 4.9], "O89": [3.56, -4.41, 5.0], "Zn54": [2.09, -0.97, 7.93], "Ga16": [3.84, 1.3, 7.44], "Ga7": [-4.57, -1.03, 7.16], "O69": [-5.23, -2.77, 6.76], "O208": [-3.26, -1.51, 8.36], "O214": [-5.48, 0.49, 7.6]}}, {"charge": "0", "net_spin_moment_mu_B": 1, "atoms": [{"atom": "F246", "bonds_angstrom": {"Si170": 1.633}, "iao_charge": -0.53}, {"atom": "In39", "bonds_angstrom": {"O92": 2.154, "O228": 2.16, "O117": 2.165, "O90": 2.285}, "bond_angles_degrees": [67.1, 74.9, 99.1, 105.7, 122.5, 162.0], "iao_charge": 1.01, "iao_charge_in_the_clean_stack": 1.26}, {"atom": "In27", "bonds_angstrom": {"O231": 2.065, "O89": 2.132, "O192": 2.199, "O232": 2.221, "O221": 2.238, "O121": 2.272}, "iao_charge": 1.17, "iao_charge_in_the_clean_stack": 1.17}, {"atom": "O225", "bonds_angstrom": {"Zn47": 1.944, "Zn45": 1.997, "In35": 2.11}, "bond_angles_degrees": [97.7, 120.2, 120.5], "iao_charge": -1.19, "iao_charge_in_the_clean_stack": -1.12}, {"atom": "Zn51", "bonds_angstrom": {"O106": 1.895, "O187": 1.953, "O122": 1.981}, "bond_angles_degrees": [88.6, 112.6, 131.9], "iao_charge": 1.5, "iao_charge_in_the_clean_stack": 1.51}, {"atom": "O201", "bonds_angstrom": {"Ga12": 1.888, "Ga6": 1.925, "Zn57": 1.949}, "bond_angles_degrees": [95.4, 110.8, 149.6], "iao_charge": -1.0, "iao_charge_in_the_clean_stack": -1.05}], "new_bonds_angstrom": {"Si170–F246": 1.63}, "broken_bonds_angstrom": {"In27–O225": 2.99, "Zn51–O201": 2.93}, "largest_move_of_a_host_atom_angstrom": {"within 5 Å": 0.57, "beyond": 0.34}, "hirshfeld_spins": {"In39": 0.34, "In34": 0.14, "O92": 0.11}, "hyperfine_couplings_MHz": [{"atom": "In39", "isotope": "In-115", "isotropic": 5763.3, "principal_values": [5699.3, 5707.2, 5883.5]}, {"atom": "In34", "isotope": "In-115", "isotropic": 1374.4, "principal_values": [1348.2, 1349.2, 1425.9]}, {"atom": "F246", "isotope": "F-19", "isotropic": 592.9, "principal_values": [535.2, 540.6, 703.0]}, {"atom": "O92", "isotope": "O-17", "isotropic": -184.2, "principal_values": [-218.8, -168.4, -165.3]}], "localised_orbitals": [{"eV": 2.26, "spin": "up", "filling": 1.0, "share_on_the_near_atoms": 0.7, "largest_shares": {"In39": 0.3, "O92": 0.12, "In34": 0.12, "F246": 0.08}}], "included_correction_for_periodic_images_eV": 0.0}, {"charge": "−1", "net_spin_moment_mu_B": 0, "atoms": [{"atom": "F246", "bonds_angstrom": {"Si170": 1.636, "In39": 2.374}, "bond_angles_degrees": [135.1], "iao_charge": -0.52}, {"atom": "Ga4", "bonds_angstrom": {"O121": 1.854, "O237": 1.857, "O74": 1.907, "O234": 2.002, "O225": 2.031}, "iao_charge": 1.05, "iao_charge_in_the_clean_stack": 1.07}, {"atom": "O79", "bonds_angstrom": {"Ga9": 1.846, "In32": 2.053, "In26": 2.113}, "bond_angles_degrees": [101.2, 119.7, 139.1], "iao_charge": -0.82, "iao_charge_in_the_clean_stack": -0.79}, {"atom": "Ga9", "bonds_angstrom": {"O188": 1.841, "O79": 1.846, "O203": 1.889, "O121": 1.919}, "bond_angles_degrees": [94.9, 99.1, 100.1, 100.8, 113.1, 147.9], "iao_charge": 1.09, "iao_charge_in_the_clean_stack": 1.08}, {"atom": "O221", "bonds_angstrom": {"Ga5": 1.86, "Zn58": 1.969, "In27": 2.137}, "bond_angles_degrees": [94.9, 111.7, 124.2], "iao_charge": -0.93, "iao_charge_in_the_clean_stack": -0.92}, {"atom": "In27", "bonds_angstrom": {"O231": 2.093, "O221": 2.137, "O89": 2.139, "O232": 2.199, "O192": 2.2, "O121": 2.296}, "iao_charge": 1.15, "iao_charge_in_the_clean_stack": 1.17}, {"atom": "O225", "bonds_angstrom": {"Zn47": 1.991, "Ga4": 2.031, "Zn45": 2.117, "In35": 2.252}, "bond_angles_degrees": [87.1, 89.5, 98.3, 110.6, 122.9, 152.7], "iao_charge": -1.09, "iao_charge_in_the_clean_stack": -1.12}, {"atom": "In29", "bonds_angstrom": {"O213": 1.996, "O218": 2.058, "O222": 2.127, "O119": 2.232, "O115": 2.268}, "iao_charge": 1.28, "iao_charge_in_the_clean_stack": 1.27}], "new_bonds_angstrom": {"Ga4–O225": 2.03, "In23–O204": 2.28, "In39–F246": 2.37, "Zn45–O140": 2.14, "Zn51–O92": 1.99, "Si170–F246": 1.64}, "broken_bonds_angstrom": {"Ga4–O79": 3.16, "Ga9–O221": 2.42, "In27–O225": 3.15, "In29–O122": 3.0, "In34–O92": 2.84, "In39–O90": 3.57, "Zn51–O201": 3.33, "Zn59–O95": 2.95}, "largest_move_of_a_host_atom_angstrom": {"within 5 Å": 0.95, "beyond": 0.8}, "localised_orbitals": [{"eV": 1.2, "spin": "both", "filling": 1.0, "share_on_the_near_atoms": 0.73, "largest_shares": {"In34": 0.24, "O92": 0.2, "In39": 0.19, "O199": 0.06}}], "included_correction_for_periodic_images_eV": 0.06}], "higher_forms_with_the_passivant": {"charge 0": {"HSE06": [{"eV_higher": 0.07, "net_spin_moment_mu_B": 1, "new_bonds_angstrom": {"Ga4–O225": 2.08, "In23–O204": 2.29, "Zn45–O140": 2.1, "Zn51–O92": 2.25, "Si170–F246": 1.64}, "broken_bonds_angstrom": {"Ga4–O79": 3.12, "Ga9–O221": 2.47, "In27–O225": 3.16, "In29–O122": 3.0, "In39–O90": 3.14, "Zn51–O201": 3.25, "Zn59–O95": 3.01}}], "r²SCAN": [{"eV_higher": 0.05, "net_spin_moment_mu_B": 1, "new_bonds_angstrom": {"Ga4–O225": 2.07, "In23–O204": 2.28, "Zn45–O140": 2.09, "Zn51–O92": 2.19, "Si170–F246": 1.65}, "broken_bonds_angstrom": {"Ga4–O79": 3.11, "Ga9–O221": 2.41, "In27–O225": 3.15, "In29–O122": 3.09, "In39–O90": 3.19, "Zn51–O201": 3.29, "Zn59–O95": 2.96}}, {"eV_higher": 1.21, "net_spin_moment_mu_B": 1, "new_bonds_angstrom": {"In34–F246": 2.12, "In39–F246": 2.09}}]}, "charge −1": {"HSE06": [{"eV_higher": 0.1, "net_spin_moment_mu_B": 0, "new_bonds_angstrom": {"Ga4–O225": 2.08, "In23–O204": 2.22, "Zn45–O140": 2.14, "Zn51–O92": 1.92, "Si170–F246": 1.63}, "broken_bonds_angstrom": {"Ga4–O79": 3.15, "Ga9–O221": 2.44, "In27–O225": 3.2, "In34–O92": 2.7, "In34–O103": 2.84, "Zn51–O122": 3.16, "Zn51–O201": 3.73}}], "r²SCAN": [{"eV_higher": 0.15, "net_spin_moment_mu_B": 0, "new_bonds_angstrom": {"In23–O204": 2.27, "Zn51–O92": 1.93, "Si170–F246": 1.63}, "broken_bonds_angstrom": {"Ga12–O111": 2.59, "In27–O225": 2.83, "In34–O92": 2.59, "Zn51–O122": 3.05, "Zn51–O201": 3.64}}]}}, "run_times": ["r²SCAN relaxation in our DFT code, 49 runs (244 to 246 atoms): 80 to 1,018 s each on 16 vCPUs (AMD EPYC, Intel Xeon).", "search of the defect's forms with the learned potential PET-MAD, 6 runs (244 to 246 atoms): 178 to 590 s each on 16 vCPUs (AMD EPYC, Intel Xeon).", "r²SCAN single point with a search for lower states in our DFT code, 8 runs (244 to 246 atoms): 118 to 272 s each on 16 vCPUs (AMD EPYC, Intel Xeon).", "r²SCAN rough single points on the proposed forms in our DFT code, 11 runs (244 to 246 atoms): 26 to 183 s each on 16 vCPUs (AMD EPYC, Intel Xeon).", "relaxations with a learned potential, and not DFT, 17 runs (244 to 246 atoms): 5 to 20 s each on one shared H100.", "HSE06 relaxation in our DFT code, 5 runs (244 to 246 atoms): 22 to 31 s each on one H200.", "HSE06 single point with a search for lower states in our DFT code, 6 runs (244 to 246 atoms): 34 to 67 s each on one H200.", "HSE06 relaxation in our DFT code, 4 runs (244 atoms): 340 to 1,206 s each on 16 vCPUs (AMD EPYC).", "HSE06 single point with a search for lower states in our DFT code, 4 runs (244 to 245 atoms): 36 to 41 s each on one H100.", "r²SCAN relaxation in our DFT code, 13 runs (245 atoms): 13 to 25 s each on one H100.", "r²SCAN single point with a search for lower states in our DFT code, 3 runs (245 atoms): 13 to 14 s each on one H100.", "HSE06 relaxation in our DFT code, 7 runs (245 to 246 atoms): 20 to 69 s each on one H100.", "HISS single point with a search for lower states in our DFT code, 4 runs (244 to 245 atoms): 50 to 54 s each on one H100.", "HISS single point with a search for lower states in our DFT code, 3 runs (244 to 245 atoms): 61 to 91 s each on one H200.", "TASK single point with a search for lower states in our DFT code, 4 runs (244 to 245 atoms): 119 to 302 s each on 16 vCPUs (AMD EPYC).", "TASK single point with a search for lower states in our DFT code, 3 runs (245 atoms): 13 to 17 s each on one H100."]}